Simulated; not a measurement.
{"material": "amorphous As₄₉Ge₂₁Te₂₀S₁₀", "nominal_atomic_percent": {"As": 49.0, "Ge": 21.0, "S": 10.0, "Te": 20.0}, "how_its_cells_were_made": "A learned potential (a NEP) cooled 6 melts of about 100 atoms (starting temperature 1200 K) at 0.7 K/ps, under 0.3 GPa, and another, PET-MAD, annealed them. VASP, in r²SCAN+rVV10 without spin, then relaxed each glass's atoms and volume at 0 K. The melts were cooled under a load, which was chosen to bring six trial glasses near their measured densities. So fast a quench leaves more disorder than a real glass has, and the composition may really crystallise or unmix.", "cell": "Number 1 of 6. One cell's values scatter about the glass's.", "atoms_in_the_cell": {"As": 48, "Ge": 21, "S": 10, "Te": 20}, "structure": {"method": "A learned potential's quench, last relaxed in r²SCAN+rVV10 by our DFT code.", "cubic_cell_side_angstrom": 14.055, "positions_angstrom": {"As": [[12.83, 13.46, 12.3], [7.51, 12.86, 0.03], [1.58, 5.77, 0.42], [1.76, 2.71, 2.43], [1.89, 6.93, 3.9], [5.93, 1.76, 5.02], [7.96, 8.92, 0.66], [10.38, 11.91, 7.79], [10.19, 9.41, 1.7], [7.33, 12.32, 10.3], [13.51, 0.35, 3.73], [3.22, 4.41, 13.07], [10.84, 12.07, 11.79], [2.54, 7.33, 6.31], [7.05, 5.56, 11.23], [8.03, 0.48, 5.3], [7.3, 7.87, 4.05], [8.22, 9.37, 12.25], [4.68, 0.56, 8.67], [6.73, 8.01, 10.78], [6.92, 3.96, 4.62], [1.25, 8.54, 11.79], [1.88, 0.41, 3.33], [2.95, 7.38, 10.39], [0.5, 11.68, 11.74], [9.08, 5.43, 12.58], [12.39, 7.36, 2.79], [9.75, 1.59, 3.8], [7.0, 2.35, 0.77], [6.83, 13.49, 8.22], [10.89, 7.7, 4.79], [2.25, 8.09, 13.98], [1.78, 11.44, 4.46], [6.35, 0.13, 1.77], [0.3, 8.86, 3.49], [12.92, 12.32, 0.51], [3.12, 4.93, 10.68], [2.48, 12.92, 10.85], [2.13, 13.32, 1.08], [9.29, 9.48, 4.1], [0.76, 9.62, 1.18], [10.54, 0.18, 8.57], [11.46, 10.86, 9.71], [2.0, 1.9, 8.33], [4.64, 8.04, 12.11], [3.53, 9.54, 5.9], [13.67, 11.95, 3.44], [4.62, 9.84, 8.16]], "Ge": [[6.31, 11.34, 7.16], [5.58, 2.5, 7.36], [8.25, 3.22, 2.7], [12.89, 0.56, 1.38], [12.86, 1.62, 6.77], [5.27, 5.81, 12.94], [13.72, 11.73, 9.46], [5.49, 9.57, 4.29], [4.64, 6.01, 6.16], [2.56, 11.15, 2.18], [8.24, 6.46, 0.57], [9.91, 7.67, 11.89], [4.17, 0.61, 0.72], [9.36, 13.69, 10.64], [13.33, 7.08, 11.95], [9.09, 1.63, 7.18], [2.88, 11.6, 8.66], [6.01, 13.27, 12.14], [12.06, 6.22, 9.93], [8.71, 0.95, 13.74], [12.87, 3.64, 8.55]], "S": [[6.23, 11.61, 4.94], [10.26, 7.51, 9.69], [3.91, 2.59, 1.79], [4.24, 4.31, 7.63], [13.74, 5.36, 13.34], [8.76, 1.57, 11.58], [0.97, 10.47, 8.17], [11.33, 4.11, 10.17], [11.76, 8.39, 12.93], [6.1, 5.89, 0.95]], "Te": [[4.9, 10.13, 1.79], [9.78, 5.32, 2.34], [11.03, 1.98, 0.27], [14.04, 0.4, 9.27], [12.39, 9.22, 6.34], [13.26, 6.1, 7.65], [0.49, 2.18, 0.17], [4.14, 11.43, 12.34], [10.46, 12.05, 1.49], [8.44, 10.02, 7.82], [3.22, 13.44, 6.76], [0.95, 3.42, 10.38], [4.66, 1.42, 12.3], [13.72, 5.46, 4.03], [1.1, 2.9, 6.1], [10.71, 3.25, 5.66], [7.01, 7.24, 6.63], [4.7, 5.08, 3.78], [12.12, 11.86, 5.54], [7.72, 3.28, 8.57]]}}, "density": {"method": "The volume that VASP's r²SCAN+rVV10 gave after the learned potential's quench.", "known_error": "It was about 4% under the measured density in 32 chalcogenide glasses and films.", "g_per_cm3": 4.78}, "thermal_conductivity": {"method": "Calculated by the harmonic theory of Allen and Feldman, in r²SCAN+rVV10 without spin, by our plane-wave PAW DFT code. That relaxed the cell's atoms again at its volume, to 0.003 eV/Å, and found its force constants by perturbation theory, at 300 eV and Γ. They were interpolated to 4×4×4 wavevectors. The long-ranged forces of the Born charges are left out in this cell, where the filled and empty levels at that k-point, which may be a defect's, lie within 0.5 eV, and the levels there are smeared by 0.05 eV. A mode's diffusivity sums its couplings to the others by the heat flux, and we gave that sum's delta function a Gaussian's standard deviation of 0.46 meV, which is four spacings of the lower half of the modes. The modes have Bose–Einstein statistics, and the structure is frozen at every temperature. Anharmonicity, the long free paths of sound waves, any electrons' heat and a film's interfaces are left out.", "known_error": "It usually reads low, and it failed its check on changes. For about 35 chalcogenide glasses and films at room temperature, it gave a median of about 0.75 of the measured value, and 0.6 to 1.15 for eight in ten. Most bulk selenides read about 0.7, as did Ge₂Sb₂Te₅, the best-measured film, while one laboratory's films and two Te-rich glasses mostly read high. It followed the changes among bulk Ge–Ga–Se glasses, but among like tellurides it did worse than assuming none. Other temperatures are unchecked, and many such glasses soften or crystallise below 600 K.", "at_300_k_w_per_m_k": 0.169, "along_x_y_and_z_at_300_k_w_per_m_k": [0.218, 0.135, 0.155], "by_temperature_w_per_m_k": {"100 K": 0.153, "150 K": 0.163, "200 K": 0.166, "250 K": 0.168, "300 K": 0.169, "400 K": 0.17, "500 K": 0.171, "600 K": 0.171}}, "run_times": ["r²SCAN+rVV10 relaxation, perturbation theory and Allen–Feldman sums in our DFT code (99 atoms): 729 s on 16 vCPUs (AMD EPYC)."]}